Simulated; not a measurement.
{"formula": "Zr4SiN2", "space_group": "Cmcm", "property": "electric field gradients and quadrupole couplings", "method": {"name": "r²SCAN", "program": "dft", "known_error": "In our tests on 74 crystals, 83 quadrupole couplings of various elements lay typically 10% from the measured ones, and within 25% four times in five, though small ones can be far off."}, "notes": ["The gradients are for atoms at rest. Vzz is the tensor's principal value of largest size. A coupling is the size of eQVzz/h, for the isotope's tabulated quadrupole moment Q (Stone, IAEA, INDC(NDS)-0833, 2021). A site's number counts its element's sites in the structure's order."], "caution": "Some of these results are doubtful; see the notes after them.", "structure": {"cell": {"a": 3.429, "b": 10.951, "c": 11.455}, "sites": [["Zr", "4a", 0, 0, 0], ["Zr", "4c", 0, 0.425, 0.25], ["Zr", "8f", 0, 0.2677, 0.6082], ["Si", "4c", 0, 0.1073, 0.25], ["N", "8f", 0, 0.3659, 0.0623]], "relaxed_in": "r²SCAN", "starting_structure": "a calculated one from the Alexandria database"}, "values": {"sites": {"Zr1": {"Vzz_1e21_V_per_m2": 4.37, "asymmetry": 0.1, "isotope": "91Zr", "quadrupole_coupling_size_MHz": 18.6, "highest_NQR_line_MHz": 5.56}, "Zr2": {"Vzz_1e21_V_per_m2": 7.61, "asymmetry": 0.32, "isotope": "91Zr", "quadrupole_coupling_size_MHz": 32.4, "highest_NQR_line_MHz": 9.54}, "Zr3": {"Vzz_1e21_V_per_m2": -5.82, "asymmetry": 0.27, "isotope": "91Zr", "quadrupole_coupling_size_MHz": 24.8, "highest_NQR_line_MHz": 7.33}, "Si": {"Vzz_1e21_V_per_m2": -1.58, "asymmetry": 0.73}, "N": {"Vzz_1e21_V_per_m2": -1.49, "asymmetry": 0.8, "Vzz_axis": "towards a neighbouring Zr", "isotope": "14N", "quadrupole_coupling_size_MHz": 0.737, "highest_NQR_line_MHz": 0.699}}}, "ground_state": {"method": "r²SCAN", "program": "dft", "energy_above_hull_meV_per_atom": 67, "magnetic_order": "none"}, "notes_on_the_results": {"notes": ["By Löwdin's projections, N's p orbital along the axis of Vzz holds 1.42 electrons, and the two across it 1.39 each on average. These counts move charge from anions to cations, so they compare only between sites with like neighbours, and to about 0.03 electron. In our tests an imbalance of under 0.2 electron followed the gradient poorly.", "At Zr1, Zr2, Zr3 and Si, a coarser mesh of k-points may change the gradient by up to a quarter, or by 0.04 × 10²¹ V/m² where it is small."]}, "run_times": {"this_property": ["r²SCAN single point with electric field gradients, 2 runs (14 atoms): 9 s (450 k-points) and 15 s (882 k-points) on 16 vCPUs (AMD EPYC).", "r²SCAN single point (14 atoms, 450 k-points): 14 s on 16 vCPUs (AMD EPYC).", "Together these used 10 vCPU-minutes."]}}